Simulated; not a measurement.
{"formula": "PuSeF", "space_group": "P2_1/m", "property": "electric field gradients and quadrupole couplings", "method": {"name": "r²SCAN", "program": "dft", "known_error": "In our tests on 74 crystals, none a known magnet or with a U, 83 quadrupole couplings lay typically 10% from the measured ones, but small ones can be far off, and in four salts with nearly degenerate d orbitals Fe's Mössbauer splittings were mostly 1.6 to 3 times too large."}, "notes": ["The gradients are for atoms at rest. Vzz is the tensor's principal value of largest size.", "Spin–orbit coupling is left out, which can move the gradients at and beside Pu. In our tests it moved some heavy elements' by next to nothing, and Bi's in Bi₂Se₃ by over half.", "The gradients are those of the magnetic state, whose order, uneven filling of the orbitals or slight distortion can give a site a gradient or an asymmetry that the structure's symmetry forbids. Where it makes a site's atoms differ, the largest is given.", "The remaining notes are on the crystal's structure and ground state.", "A partly filled 5f shell has several states in r²SCAN, and a calculation can end in one that is up to 0.1 eV per atom above the lowest, with another gap and another ranking of the magnetic orders.", "r²SCAN puts the filled 5f levels of plutonium too high and the empty ones too low, so the real gap may be much wider than r²SCAN's.", "r²SCAN can choose the wrong magnetic order, or give one to a crystal that really has none."], "caution": "Some of these results are doubtful; see the notes after them.", "values": {"sites": {"Pu": {"Vzz_1e21_V_per_m2": null}, "Se": {"Vzz_1e21_V_per_m2": -2.94, "asymmetry": 0.96}, "F": {"Vzz_1e21_V_per_m2": -2.0, "asymmetry": 0.13, "Vzz_axis": "along a"}}}, "structure": {"cell": {"a": 5.74, "b": 4.239, "c": 6.506, "beta": 112.17}, "sites": [["Pu", "2e", 0.161, 0.25, 0.2925], ["Se", "2e", 0.6873, 0.25, 0.3542], ["F", "2e", 0.9106, 0.25, 0.8936]], "relaxed_in": "r²SCAN", "starting_structure": "a calculated one from the Alexandria database"}, "ground_state": {"method": "r²SCAN", "program": "dft", "energy_above_hull_meV_per_atom": 41, "magnetic_order": "antiferromagnetic", "kind_of_order_is_decided_in_this_method": false}, "notes_on_the_results": {"notes": ["In 10²¹ V/m², Vzz comes out as −13.4 (asymmetry 0.75) at Pu. That isn't given as a value, since the f shell may be partly filled, and this calculation can't be relied on for which of its orbitals are filled.", "By Löwdin's projections, F's p orbital along the axis of Vzz holds 1.88 electrons, and the two across it 1.84 each on average. These counts move charge from anions to cations, so they compare only between sites with like neighbours, and to about 0.03 electron. In our tests an imbalance of under 0.2 electron followed the gradient poorly.", "Where the asymmetry is near 1, Vzz's sign and axis say little.", "The remaining notes are on the crystal's structure and ground state.", "The ground state's moments on plutonium are the spins alone, without the orbital moments that spin–orbit coupling brings. The real moments on plutonium, and their order, may be quite different, or they may vanish.", "The magnetic order is undecided, since the lowest states are too close to rank with confidence."]}, "run_times": {"this_property": ["r²SCAN single point with electric field gradients (12 atoms, 144 k-points, spin-polarised): 2.6 min on 16 vCPUs (Intel Xeon).", "r²SCAN single point (12 atoms, 144 k-points, spin-polarised): 2.0 min on 16 vCPUs (Intel Xeon).", "Together these used 74 vCPU-minutes."]}}